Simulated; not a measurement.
{"material": "amorphous SiO₂/largely crystalline HfO₂ with an oxide layer of 50% Ba and 50% Dy", "family": "dipole layers between amorphous silica and largely crystalline hafnia", "design": {"dopant": "Dy", "codopant": "Ba", "share": 50}, "added_cations_1e14_per_cm2": {"Ba": 3.63, "Dy": 3.63}, "method": "Learned potentials made this structure. NEP89 quenched the two films, and PET-MAD relaxed them, and then, with every mass set to 25 u, melted the middle of the stack at 5000 K, held it at 3200 K for 4.5 ps, cooled it to 1400 K in 9 ps and then to 100 K, and relaxed it. r²SCAN in our DFT code at 500 eV (PAW, Γ point, dipole correction) then relaxed it for up to 12 steps, towards 0.12 eV/Å. Atoms tagged 0 stayed where the potentials put them, and those tagged 2 moved as one body. The undoped stacks' and crystalline oxides' values were calculated beforehand in our DFT code, with the same PAW files. A threshold shift is the vacuum step of a blank, which is the same stack with a layer of HfO₂, less this stack's. The learned potential is poor for open 4f shells, so it melted Y in place of Dy, and only the DFT relaxation tells the two apart. There Dy is trivalent, with its 4f electrons held in the core, so their levels are left out of the gap.", "check_against_measurements": "This method missed its check: for six elements, differences between mean shifts were 0.32 V off, where 0.25 was allowed and predicting no change gives 0.44. That supports a large change's direction, and not its size. The other quantities are unchecked. No measured shift was compared for Ba. Measured with Dy alone, in other stacks: about −0.25 V from a 1 nm cap, of which an unknown share reached the interface (Van Elshocht et al., Journal of Vacuum Science and Technology B 27, 209, 2009).", "limits": "There is no silicon channel, gate metal or fixed charge, and the layer was put at the interface by hand. The potentials have no explicit long-range electrostatics. PET-MAD's energies favour large dipoles more than r²SCAN's do, so it probably exaggerates differences between layers. The slab's free faces can set its gap. The melt's height is fixed by an assumed volume for each oxide, which the added thickness mostly repeats.", "note": "This is one small glass. Its step scatters from glass to glass by 0.6 to 1.2 V, depending on the layer, so only the mean of many is a prediction. A state's shares are as our DFT code divides it among the atoms, and another division would give other shares.", "caution": "Some of these results are doubtful; see the notes after them.", "zero_of_the_shifts": "The blank only adds HfO₂ to HfO₂, which should shift nothing, yet its vacuum step lies 0.26 ± 0.05 V from that of the stack with no layer, for an unknown cause. So the zero of these shifts is unsure by about that much, and those from the blank were mostly more negative than the measured ones.", "threshold_shift_of_all_cells_V": {"mean": -0.98, "standard_error": 0.08, "cells": 128, "mean_from_the_stack_with_no_layer": -0.715}, "r2SCAN": {"vacuum_step_hafnia_less_silica_eV": -0.789, "slab_gap_eV": 4.278, "highest_filled_state_shares": {"Si": 0.0, "O": 0.93, "Hf": 0.02, "Dy": 0.01, "Ba": 0.02}, "lowest_empty_state_shares": {"Si": 0.07, "O": 0.6, "Hf": 0.07, "Dy": 0.19, "Ba": 0.06}, "threshold_shift_V": -0.812, "largest_force_left_eV_per_angstrom": 0.364, "dopants": {"Ba": {"effective_coordination_number": 5.36, "oxygen_bond_angstrom": 2.727, "share_of_its_oxygens_on_Si": 0.37, "share_of_its_oxygens_on_Hf": 0.63}, "Dy": {"effective_coordination_number": 4.93, "oxygen_bond_angstrom": 2.222, "share_of_its_oxygens_on_Si": 0.29, "share_of_its_oxygens_on_Hf": 0.59}}, "Si_O_Si_bridges": 44, "oxygens_on_one_Si": 8, "O_O_bonds": 0}, "structure_from_the_learned_potentials": {"cell_angstrom": [10.5, 10.5, 29.0], "elements": "Si Si Si Si O Si O O O O O O O O Si O Si O O O O Si Si O Si O Si Si O Si O Si O O Si O O Si Si O Si O O O Si O Si O O O O O O O O Si O O O Si O O O O O O Si O O O Si O O O O Hf Hf Hf O O Hf O Hf O Hf O O Hf O O Hf Hf O O Hf Hf O O Hf Hf O O O O Hf O O Hf O Hf O O Hf O O O O O O O Hf O O O O Hf Hf O O O O O Hf Hf O O O O O O O O Hf Hf Dy O O Ba O O Dy Ba Dy O Ba O O O O Dy Ba O", "tags": "101101010100101010011001100100000010100100011100110111110010110101011110122222222111122111122121111111221112212121212212111211212211122212122222111111111111111111", "positions_angstrom": [[6.339, 0.996, 12.958], [0.029, 0.477, 6.094], [4.361, 1.17, 10.77], [1.464, 1.018, 9.751], [0.359, 4.674, 5.454], [10.173, 3.497, 10.538], [9.82, 3.483, 7.476], [7.476, 0.594, 11.821], [0.684, 6.24, 7.664], [7.0, 8.438, 11.382], [0.181, 1.954, 5.442], [3.672, 9.9, 7.746], [10.271, 7.41, 9.908], [10.15, 7.222, 5.465], [4.536, 3.88, 9.415], [7.643, 7.976, 5.543], [10.338, 6.057, 9.021], [6.54, 6.491, 7.341], [8.519, 3.264, 5.174], [4.942, 10.393, 9.962], [1.114, 7.883, 12.077], [5.299, 6.483, 8.353], [2.772, 0.63, 7.144], [3.343, 4.362, 10.425], [7.984, 9.688, 11.156], [7.267, 3.893, 7.396], [9.726, 9.904, 8.614], [3.445, 5.039, 11.946], [4.418, 3.445, 7.845], [9.18, 8.419, 5.97], [9.658, 9.838, 5.294], [4.358, 3.107, 6.274], [4.987, 6.878, 5.263], [2.139, 1.494, 8.372], [0.72, 3.921, 13.337], [1.559, 10.446, 6.302], [6.26, 10.275, 13.982], [0.732, 6.16, 6.034], [6.57, 6.749, 5.753], [5.152, 7.952, 9.006], [3.713, 6.039, 5.925], [9.44, 8.628, 7.589], [3.912, 6.239, 7.529], [5.021, 2.489, 10.072], [4.136, 9.209, 9.199], [3.451, 6.662, 11.761], [8.556, 4.02, 8.351], [9.779, 0.637, 7.538], [4.876, 1.228, 12.282], [10.328, 4.729, 14.449], [2.232, 6.563, 5.532], [0.429, 2.109, 10.28], [5.524, 5.25, 9.437], [9.45, 9.224, 11.84], [8.678, 3.35, 9.835], [10.109, 7.724, 11.506], [7.074, 5.351, 5.103], [8.817, 5.601, 8.674], [6.806, 6.216, 14.07], [9.993, 3.36, 5.865], [0.42, 4.804, 9.901], [2.715, 1.019, 10.806], [3.708, 4.437, 5.577], [0.619, 10.13, 9.489], [3.584, 1.677, 6.186], [10.133, 3.676, 12.126], [7.146, 3.866, 5.771], [2.093, 4.593, 12.768], [2.951, 8.689, 10.197], [8.451, 9.986, 9.611], [2.727, 8.137, 11.755], [5.812, 2.971, 5.541], [0.858, 0.172, 20.331], [0.82, 6.579, 23.844], [7.823, 6.578, 23.837], [4.323, 10.46, 22.367], [6.072, 2.624, 23.467], [7.822, 10.462, 22.368], [6.072, 4.095, 22.075], [9.575, 6.623, 21.882], [9.572, 2.624, 23.474], [9.616, 5.123, 18.284], [4.218, 9.583, 18.265], [8.196, 2.574, 19.265], [0.788, 9.168, 17.846], [6.074, 6.622, 21.882], [9.573, 4.095, 22.083], [4.347, 4.523, 18.193], [4.532, 4.02, 16.243], [7.804, 5.328, 20.201], [9.702, 3.128, 15.619], [7.823, 5.21, 22.364], [7.818, 3.772, 23.895], [4.325, 5.522, 20.129], [0.823, 5.212, 22.37], [7.648, 4.329, 18.435], [7.702, 9.146, 16.07], [7.84, 7.813, 19.902], [1.011, 4.23, 18.59], [2.388, 1.432, 19.764], [5.789, 3.262, 18.914], [5.817, 8.361, 18.192], [2.569, 1.375, 21.885], [2.571, 9.348, 22.083], [9.647, 1.236, 19.78], [0.798, 7.955, 19.738], [2.275, 0.301, 18.143], [0.82, 10.462, 22.37], [6.074, 1.372, 21.884], [5.954, 7.004, 19.753], [2.569, 6.626, 21.886], [2.945, 3.04, 18.621], [4.322, 5.21, 22.366], [6.106, 5.697, 18.096], [4.324, 6.577, 23.84], [4.391, 10.262, 16.424], [9.572, 9.346, 22.078], [4.323, 3.769, 23.893], [2.716, 8.253, 18.009], [6.073, 9.344, 22.078], [6.321, 1.498, 19.674], [0.658, 2.652, 19.78], [9.623, 7.822, 17.891], [0.822, 1.329, 23.845], [0.585, 3.091, 16.972], [9.595, 6.751, 19.681], [2.572, 2.624, 23.47], [9.154, 1.331, 15.195], [7.821, 9.02, 23.895], [0.819, 9.022, 23.895], [0.847, 5.453, 20.253], [9.155, 6.644, 12.199], [2.584, 6.994, 19.735], [2.571, 7.874, 23.471], [4.323, 9.019, 23.894], [0.823, 3.772, 23.897], [7.898, 3.836, 16.335], [7.823, 1.329, 23.844], [7.858, 0.196, 20.262], [4.322, 1.327, 23.839], [2.572, 4.096, 22.081], [9.572, 1.375, 21.888], [6.073, 7.872, 23.467], [9.571, 7.873, 23.468], [7.008, 6.413, 11.999], [0.996, 2.529, 14.136], [2.516, 5.572, 18.17], [0.581, 10.407, 13.781], [0.706, 9.094, 15.915], [4.369, 0.556, 19.936], [6.002, 4.264, 14.661], [2.906, 1.883, 16.066], [7.878, 9.244, 18.24], [4.835, 4.701, 12.706], [9.186, 7.186, 15.367], [6.473, 0.582, 17.973], [3.213, 9.07, 12.933], [4.231, 8.13, 20.106], [9.764, 0.072, 18.189], [7.148, 0.64, 15.776], [4.89, 8.378, 14.826], [6.655, 2.299, 13.894]]}, "structure_after_r2SCAN": {"cell_angstrom": [10.5, 10.5, 29.0], "elements": "Si Si Si Si O Si O O O O O O O O Si O Si O O O O Si Si O Si O Si Si O Si O Si O O Si O O Si Si O Si O O O Si O Si O O O O O O O O Si O O O Si O O O O O O Si O O O Si O O O O Hf Hf Hf O O Hf O Hf O Hf O O Hf O O Hf Hf O O Hf Hf O O Hf Hf O O O O Hf O O Hf O Hf O O Hf O O O O O O O Hf O O O O Hf Hf O O O O O Hf Hf O O O O O O O O Hf Hf Dy O O Ba O O Dy Ba Dy O Ba O O O O Dy Ba O", "tags": "101101010100101010011001100100000010100100011100110111110010110101011110122222222111122111122121111111221112212121212212111211212211122212122222111111111111111111", "positions_angstrom": [[6.31, 0.695, 12.902], [0.029, 0.477, 6.094], [4.314, 1.144, 10.801], [1.446, 1.012, 9.742], [0.359, 4.674, 5.454], [10.213, 3.503, 10.519], [9.82, 3.483, 7.476], [7.411, 0.472, 11.704], [0.684, 6.24, 7.664], [6.994, 8.304, 11.214], [0.181, 1.954, 5.442], [3.672, 9.9, 7.746], [10.266, 7.411, 9.869], [10.15, 7.222, 5.465], [4.565, 3.881, 9.399], [7.643, 7.976, 5.543], [10.337, 6.052, 9.01], [6.54, 6.491, 7.341], [8.519, 3.264, 5.174], [4.88, 10.371, 9.98], [1.074, 7.739, 12.05], [5.299, 6.483, 8.353], [2.772, 0.63, 7.144], [3.358, 4.474, 10.304], [7.96, 9.567, 11.083], [7.267, 3.893, 7.396], [9.726, 9.904, 8.614], [3.637, 5.086, 11.819], [4.418, 3.445, 7.845], [9.18, 8.419, 5.97], [9.658, 9.838, 5.294], [4.358, 3.107, 6.274], [4.987, 6.878, 5.263], [2.139, 1.494, 8.372], [1.03, 3.82, 13.234], [1.559, 10.446, 6.302], [6.322, 9.868, 13.79], [0.732, 6.16, 6.034], [6.57, 6.749, 5.753], [5.134, 7.951, 8.992], [3.713, 6.039, 5.925], [9.44, 8.628, 7.589], [3.912, 6.239, 7.529], [4.955, 2.486, 10.123], [4.104, 9.189, 9.189], [3.47, 6.711, 11.798], [8.556, 4.02, 8.351], [9.779, 0.637, 7.538], [4.839, 1.109, 12.319], [10.811, 4.664, 14.424], [2.232, 6.563, 5.532], [0.376, 2.087, 10.202], [5.583, 5.23, 9.393], [9.409, 9.121, 11.807], [8.69, 3.388, 9.861], [10.064, 7.631, 11.474], [7.074, 5.351, 5.103], [8.817, 5.601, 8.674], [7.096, 5.999, 14.032], [9.993, 3.36, 5.865], [0.444, 4.801, 9.865], [2.672, 1.031, 10.819], [3.708, 4.437, 5.577], [0.621, 10.117, 9.477], [3.584, 1.677, 6.186], [10.341, 3.666, 12.109], [7.146, 3.866, 5.771], [2.423, 4.448, 12.715], [2.882, 8.633, 10.12], [8.444, 9.966, 9.574], [2.646, 8.125, 11.683], [5.812, 2.971, 5.541], [1.859, 0.135, 20.088], [1.844, 6.556, 23.607], [8.848, 6.556, 23.6], [5.348, 10.437, 22.129], [7.097, 2.602, 23.23], [8.847, 10.439, 22.131], [7.097, 4.072, 21.837], [10.599, 6.601, 21.644], [10.596, 2.602, 23.236], [10.565, 5.075, 18.061], [5.31, 9.537, 18.145], [9.18, 2.49, 18.923], [1.869, 9.174, 17.696], [7.098, 6.6, 21.644], [10.598, 4.073, 21.846], [5.278, 4.442, 18.022], [5.276, 3.859, 16.109], [8.768, 5.326, 19.98], [10.374, 3.011, 15.623], [8.848, 5.187, 22.127], [8.843, 3.75, 23.657], [5.303, 5.487, 19.909], [1.847, 5.189, 22.132], [8.569, 4.302, 18.276], [8.845, 9.169, 15.719], [8.903, 7.794, 19.6], [1.972, 4.163, 18.362], [3.398, 1.408, 19.576], [6.755, 3.203, 18.746], [6.908, 8.313, 17.952], [3.594, 1.353, 21.647], [3.596, 9.325, 21.846], [10.666, 1.225, 19.542], [1.849, 7.92, 19.524], [3.352, 0.236, 18.007], [1.845, 10.44, 22.132], [7.099, 1.35, 21.647], [7.005, 6.976, 19.504], [3.593, 6.604, 21.649], [3.879, 2.999, 18.43], [5.347, 5.188, 22.128], [7.034, 5.645, 17.881], [5.349, 6.554, 23.602], [5.278, 10.155, 16.257], [10.596, 9.324, 21.841], [5.348, 3.747, 23.655], [3.786, 8.181, 17.762], [7.098, 9.322, 21.84], [7.328, 1.436, 19.466], [1.653, 2.634, 19.614], [10.707, 7.821, 17.62], [1.846, 1.307, 23.607], [1.414, 2.926, 16.848], [10.642, 6.74, 19.409], [3.597, 2.601, 23.232], [9.39, 1.428, 15.215], [8.846, 8.998, 23.657], [1.844, 8.999, 23.658], [1.861, 5.414, 20.001], [9.147, 6.497, 12.118], [3.61, 6.931, 19.493], [3.596, 7.852, 23.234], [5.348, 8.996, 23.656], [1.847, 3.75, 23.66], [8.626, 4.026, 16.167], [8.847, 1.307, 23.606], [8.892, 0.161, 20.002], [5.346, 1.305, 23.601], [3.597, 4.074, 21.843], [10.596, 1.353, 21.65], [7.097, 7.85, 23.23], [10.596, 7.851, 23.23], [6.936, 6.306, 11.962], [1.244, 2.391, 14.003], [3.481, 5.518, 17.917], [0.507, 10.214, 13.951], [2.091, 9.374, 15.773], [5.384, 0.512, 19.79], [6.794, 3.997, 14.692], [3.583, 1.662, 15.77], [8.979, 9.258, 17.94], [5.13, 4.828, 12.35], [9.321, 6.725, 15.185], [7.289, 0.421, 17.808], [3.062, 9.144, 12.806], [5.272, 8.098, 19.859], [10.834, 0.077, 17.94], [7.443, 0.236, 15.519], [4.346, 8.283, 14.803], [6.718, 1.916, 13.916]]}, "notes_on_the_results": {"known_limit": "Where our DFT code holds a lanthanide's 4f shell in the core, it uses pslibrary's PAW files with an added f projector. That projector was set by agreement with VASP, so a repeat in VASP isn't wholly independent. "}, "run_times": ["melt and quench of 2 cells with the learned potential PET-MAD, 64 runs (162 atoms): 2,044 to 5,319 s each on 4 vCPUs (AMD EPYC, Intel Xeon).", "r²SCAN relaxation in our DFT code, 128 runs (162 atoms): 120 to 1,355 s each on 16 vCPUs (AMD EPYC, Intel Xeon).", "HSE06 single point in our DFT code, 4 runs (162 atoms): 487 to 841 s each on 16 vCPUs (AMD EPYC)."]}